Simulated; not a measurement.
{"formula": "La3S4", "space_group": "I-43d", "property": "Bader charges", "method": {"name": "r²SCAN, with Bader's analysis of the density", "program": "our DFT code", "known_error": "In our tests on over 100 crystals, our DFT code's and VASP's mean charges of an element differed by 0.01 e in the median, and by about 0.3 e at most, in perchlorates, where our DFT code's match a calculation with all the electrons."}, "notes": ["A Bader charge is not an oxidation state: in a salt it's usually smaller, and in an alloy it also counts how the atoms share the space.", "Our own script averages the atoms' charges, and gives any maximum of the density on a bond between two like atoms of a non-metal or metalloid to those atoms.", "Electrons between the atoms, as in an electride, count as an atom's unless the density has a maximum there."], "values": {"mean_charges_e": {"La": 1.8, "S": -1.35}, "mean_basin_volumes_Å3": {"La": 20.9, "S": 26.3}}, "structure": {"cell": {"a": 8.758}, "sites": [["La", "12a", 0.375, 0, 0.25], ["S", "16c", 0.0746, 0.0746, 0.0746]], "relaxed_in": "r²SCAN", "starting_structure": "a measured one from the Crystallography Open Database"}, "ground_state": {"method": "r²SCAN", "program": "our DFT code", "energy_above_hull_meV_per_atom": 25, "magnetic_order": "none"}, "run_times": {"this_property": ["Our DFT code, r²SCAN single point with Bader charges (14 atoms, 7×7×7 k-mesh): 29 s on 4 vCPUs (Intel Xeon)."]}}